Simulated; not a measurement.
{"formula": "Ca3Au2Sn2", "space_group": "C2/m", "property": "Mössbauer parameters", "of": {"nucleus": "197Au"}, "method": {"name": "r²SCAN", "program": "dft", "known_error": "Those of linear gold(I) were 11 to 38% too small, and those of square-planar gold(III) up to 1.9 mm/s off, most of all where the measured one is near zero."}, "notes": ["Spin–orbit coupling is left out, which can move the gradients at and beside Au and Sn. In our tests it moved some heavy elements' by next to nothing, and Bi's in Bi₂Se₃ by over half.", "The line was fitted to shifts from −1.47 to +2.45 mm/s, so one outside that range may be further off."], "structure": {"cell": {"a": 11.4, "b": 4.549, "c": 7.641, "beta": 107.49}, "sites": [["Ca", "2a", 0, 0, 0], ["Ca", "4i", 0.1716, 0, 0.6532], ["Au", "4i", 0.3203, 0, 0.0686], ["Sn", "4i", 0.4542, 0, 0.6575]], "relaxed_in": "r²SCAN", "starting_structure": "a calculated one from the Alexandria database"}, "values": {"sites": {"Au": {"isomer_shift_mm_per_s": null, "quadrupole_splitting_mm_per_s": 4.78, "Vzz_1e21_V_per_m2": 43.8, "asymmetry": 0.43, "Vzz_axis": "at 84° to its shortest bond (to Sn)"}}}, "ground_state": {"method": "r²SCAN", "program": "dft", "energy_above_hull_meV_per_atom": 40, "magnetic_order": "none"}, "notes_on_the_results": {"notes": ["The parameters are for atoms at rest. Velocities are for the γ ray of 77.3 keV. The splitting has the sign of eQVzz, for the ground level's tabulated quadrupole moment Q of +547 mb (Stone, IAEA, INDC(NDS)-0833, 2021).", "At Au the isomer shift comes out as +4.65 mm/s.", "By Löwdin's projections in the DFT code, Au's d orbitals hold 9.70 electrons, and dxy + dx²−y² − (dxz + dyz)/2 − dz² is −0.03, with z along the axis of Vzz. These counts move charge from anions to cations, so they compare only between sites with like neighbours, and to about 0.03 electron. A positive imbalance makes Vzz more positive, but uneven p orbitals, which aren't counted, often outweigh it.", "The isomer shift is against a source in Pt, from the density at the nucleus by a straight line that is fitted to the measured shifts of 12 sites. It misses those by nearly a fifth of their range, so the shift isn't given as a value."]}, "run_times": {"this_property": ["r²SCAN single point with electric field gradients (7 atoms, 2,160 k-points): 54 s on 16 vCPUs (Intel Xeon).", "r²SCAN single point with electric field gradients on a coarser k-mesh as a check (7 atoms, 960 k-points): 3.3 min on 4 vCPUs (Intel Xeon).", "r²SCAN single point (7 atoms, 576 k-points): 14 s on 16 vCPUs (AMD EPYC).", "Together these used 31 vCPU-minutes."]}}